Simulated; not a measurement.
{"formula": "TiV3", "space_group": "Cmcm", "property": "relaxed structure and formation energy", "method": {"name": "r²SCAN", "program": "dft", "known_error": "On magnetic metals in our tests, it missed measured formation enthalpies by 0.08 eV per atom and volumes by 2% on average. Its competing phases and elements may have used any of our builds. Put on one zero, their energies agreed within 0.13 meV per atom in nine of ten, but about one magnetic run in fifty ended in another state."}, "notes": ["A learned potential took the relaxation's first steps, and DFT finished it. No distortion of lower symmetry was looked for, except any that an order of spins or orbitals brings, so the crystal may be unstable against one.", "The hull is built from a list of measured and predicted phases of these elements, in the same method. Most of those were relaxed by a learned potential and then loosely by DFT, which in a few left the potential's cell as it was.", "In our tests the cohesive energies of 22 transition metals missed by 0.4 eV per atom on average, and a compound carries its elements' errors in proportion.", "The states at the Fermi level are averaged over about 0.1 eV.", "A label such as V1 counts that element's sites, in the structure's order.", "The formation energy is relative to ω-Ti (lower in r²SCAN than its usual form) and bcc V.", "r²SCAN can give a metal moments that are too large, or that the real one lacks, and can choose the wrong order.", "r²SCAN's large moments on V made several metals' volumes over 5% too large in our tests."], "caution": "Some of these results are doubtful; see the notes after them.", "values": {"formation_energy_eV_per_atom": 0.026, "energy_above_hull_meV_per_atom": 39, "cohesive_energy_eV_per_atom": 4.65, "band_gap_eV": 0.0, "states_at_fermi_level_per_eV_per_atom": 0.91, "unenhanced_sommerfeld_coefficient_mJ_per_K2_per_mol_of_atoms": 2.15, "density_g_per_cm3": 5.62, "volume_Å3_per_atom": 14.82, "magnetic_order": "ferrimagnetic", "kind_of_order_is_decided_in_this_method": true, "net_moment_μB_per_formula_unit": 1.41, "dimensions_of_bonding": 3, "is_polar": false, "nearest_neighbours_Å": {"V–V": 2.62, "Ti–V": 2.64}, "neighbours": {"Ti": "12 V at 2.64 to 3.11 Å and 2 Ti at 3.13 Å", "V1": "10 V (8 at 2.62 to 2.74 and 2 at 3.12 Å) and 4 Ti (2 at 3.05 and 2 at 3.11 Å)", "V2": "10 V at 2.62 to 3.26 Å and 4 Ti (1 at 2.64, 2 at 2.71 and 1 at 2.75 Å)"}, "lowest_mixture_of_other_formulas": [{"formula": "TiV2", "space_group": "I4/mmm", "share_of_atoms": 0.75, "formation_energy_eV_per_atom": -0.016, "structure_is_from": "Alexandria"}, {"formula": "V", "share_of_atoms": 0.25}], "energy_above_that_mixture_meV_per_atom": 39}, "measured": ["Measured on V0.75Ti0.25 (alloy, bcc, Im-3m): Sommerfeld coefficient 10.6 mJ/(K²·mol of atoms) (normal state)."], "structure": {"cell": {"a": 6.215, "b": 8.819, "c": 4.325}, "sites": [["Ti", "4c", 0, 0.1286, 0.25], ["V", "4c", 0, 0.6273, 0.25], ["V", "8g", 0.2379, 0.3769, 0.25]], "relaxed_in": "r²SCAN", "before_relaxation": {"source": "a calculated one from the Alexandria database", "space_group": "Cmcm", "cell": {"a": 6.209, "b": 8.745, "c": 4.245}, "sites": [["Ti", "4c", 0, 0.1183, 0.25], ["V", "4c", 0, 0.6278, 0.25], ["V", "8g", 0.2264, 0.3783, 0.25]]}}, "notes_on_the_results": {"notes": ["Another structure of this formula, one from Alexandria in space group P4/nmm, lies 16 meV per atom below the crystal. That structure has a formation energy of 0.011 eV per atom and 14.8 Å³ per atom, and is listed with 8 atoms in its primitive cell. On its own mesh of k-points, that structure's gap is zero in r²SCAN.", "In its magnetic order, a distortion strains the crystal by up to 0.4% and shifts atoms by up to 0.07 Å, which is averaged out in the structure that is given."]}, "run_times": {"relaxation_and_ground_state": ["The learned potential PET-OMat, first guess at the structure, which DFT may not use (8 atoms): 7 s on 4 vCPUs (Intel Xeon).", "r²SCAN single point (8 atoms, 90 k-points, spin-polarised): 19 s on 4 vCPUs (AMD EPYC).", "r²SCAN single point (8 atoms, 420 k-points, spin-polarised, light settings): 45 s on 16 vCPUs (Intel Xeon).", "r²SCAN relaxation, 8 runs (spin-polarised): from 19 s (8 atoms, 336 k-points, 7 steps) to 73 s (8 atoms, 336 k-points, 10 steps) on 16 vCPUs, summing to 5.3 min.", "r²SCAN single point, 22 runs (8 atoms, light settings): from 6 s (420 k-points) to 56 s (420 k-points, spin-polarised) on 4 vCPUs, summing to 11 min.", "r²SCAN single point, 50 runs (spin-polarised): from 5 s (16 atoms, 210 k-points, light settings) to 43 s (8 atoms, 756 k-points) on 16 vCPUs, summing to 14 min.", "r²SCAN single point with band energies (8 atoms, 756 k-points, bands at 524 k-points, spin-polarised): 1.7 min on 16 vCPUs (Intel Xeon).", "Together these used 6.6 vCPU-hours."]}}